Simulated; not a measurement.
{"property": "migration barrier of a dopant or an impurity", "host": "ZrN", "host_structure": "rock-salt", "guest": "Nb", "defect": "Nb on a site of Zr, paired with a vacancy of Zr", "definition": "The highest point of the lowest path that was found on which the guest can travel without end in at least one direction, counted from the defect's lowest form (a form is a relaxed local minimum). As for diffusion in equilibrium, the path needn't pass through that form, though a guest that starts there has to get out of it first. Only paths on which the vacancy stays within 4.6 Å of the guest's site count, so the path has any way that the vacancy needs round the guest as well as their exchange. At most one host atom may be on a site of another element, and it has to stay near the guest. It leaves out the energy to form the vacancy.", "method": "Plane-wave PAW DFT in our DFT code, on the host's r²SCAN lattice, with the supercell fixed and all atoms free. Forms were relaxed from many starts and joined by climbing-image elastic bands, in r²SCAN at 420 eV, in 128 sites with 2×2×2 k-points. In all it took 9 relaxations and 12 bands in r²SCAN. r²SCAN's barrier is from single points on the deciding structures, at 520 eV with 4×4×4 k-points. It has no spin polarisation. There is no zero-point, thermal, spin–orbit or added dispersion term.", "known_errors": "r²SCAN missed 10 measured activation energies of solutes in Cu and Al by 0.23 eV on average (at worst 0.56 too low). No other host was checked. The search can miss a lower form or path. A second one, with other random starts and twice the effort, moved 3 of 97 barriers by over 0.1 eV. VASP, on the same structures, came within 0.02 eV of 18 r²SCAN barriers of closed-shell defects in hosts with a gap, on average, and 0.11 at worst.", "migration_barrier_eV": {"r2SCAN": 4.23}, "r2SCAN_barrier_is_for_travel": "in all three dimensions", "highest_hop_in_which_the_guest_moves": {"top_over_the_lowest_form_eV": {"r2SCAN": 4.23}, "top_over_its_own_lower_end_in_r2SCAN_as_relaxed_eV": 4.19}, "directions": {"about": "These are r²SCAN's as relaxed, and those by extent count from form A. Directions and planes are in the conventional cell, and stand for their equivalents, which together may span more dimensions than one path does. All but the lowest had a lighter search, and so are upper bounds.", "r2SCAN_barriers_by_extent_of_travel_eV": {"in all three dimensions": 4.3}}, "path": {"about": "Structures and energies here are r²SCAN's as relaxed, before the final single points, and energies count from form A. A letter stands for all of a form's copies by symmetry, and a hop may be taken either way. Up to five of the lowest forms are listed, with those on the path. Other atoms than those named may lie well off their sites.", "forms": {"A": {"r2SCAN_energy_eV": 0.0, "is": "Nb on a site of Zr, with a site of Zr empty 4.6 Å from its own. Nearest to the guest are 6 N at 2.25 to 2.30 Å."}, "B": {"r2SCAN_energy_eV": 0.11, "is": "Nb on a site of Zr, with a site of Zr empty 3.2 Å from its own. Nearest to the guest are 6 N at 2.24 to 2.32 Å."}}, "hops": [{"hop": 1, "between": ["B", "B"], "largest_moves": "Nb by 3.1 Å", "r2SCAN_energies_along_it_eV": [0.11, 0.64, 2.24, 3.88, 4.3, 3.92, 2.27, 0.63, 0.12], "is_the_highest": true}, {"hop": 2, "between": ["B", "B"], "largest_moves": "Zr by 3.0 Å", "r2SCAN_energies_along_it_eV": [0.11, 0.67, 2.22, 3.7, 4.07, 3.69, 2.22, 0.67, 0.12]}], "a_sequence_of_hops_that_repeats": [1, 2], "at_the_highest_saddle": "Nearest to the guest are 2 N at 1.98 Å and 2 N at 2.30 to 2.32 Å.", "r2SCAN_top_of_the_lowest_path_found_that_passes_through_A_as_relaxed_eV": 4.54}, "r2SCAN_as_relaxed_by_sites_in_the_supercell_eV": {"128": 4.3}, "structures": {"about": "The cells are the host's r²SCAN ones. The atoms are those within 4.5 Å of the guest, in Å from it, as r²SCAN relaxed them. The saddle needn't lie beside the lowest form.", "space_group": "Fm-3m (225)", "conventional_cell_ang": [[4.586, 0.0, 0.0], [0.0, 4.586, 0.0], [0.0, 0.0, 4.586]], "supercell_ang": [[0.0, 9.172, 9.172], [9.172, 0.0, 9.172], [9.172, 9.172, 0.0]], "lowest_form": ["Nb 0.00 0.00 0.00", "N 0.01 0.01 -2.25", "N 0.01 0.01 2.28", "N -2.28 0.01 0.12", "N 0.01 -2.28 0.12", "N 2.30 0.01 0.12", "N 0.01 2.30 0.12", "Zr 0.01 -2.26 -2.16", "Zr -2.26 0.01 -2.16", "Zr 0.01 2.28 -2.17", "Zr 2.28 0.01 -2.17", "Zr -2.26 -2.26 0.10", "Zr 2.28 -2.26 0.10", "Zr -2.26 2.28 0.10", "Zr 2.28 2.28 0.10", "Zr 0.01 -2.22 2.43", "Zr -2.22 0.01 2.43", "Zr 0.01 2.23 2.43", "Zr 2.23 0.01 2.43", "N -2.29 -2.29 -2.19", "N 2.30 -2.29 -2.19", "N -2.29 2.30 -2.19", "N 2.30 2.30 -2.19", "N -2.28 -2.28 2.39", "N 2.29 -2.28 2.39", "N -2.28 2.29 2.39", "N 2.30 2.30 2.39", "Zr 0.01 0.01 -4.50"], "highest_saddle": ["Nb 0.00 0.00 0.00", "N -1.38 1.35 -0.42", "N 1.35 -1.38 -0.42", "N 1.06 1.06 1.75", "N -1.09 -1.09 1.74", "Zr -1.25 1.23 2.00", "Zr 1.23 -1.25 2.00", "Zr -1.14 1.10 -2.67", "Zr 1.10 -1.14 -2.67", "N 1.14 1.14 -2.73", "N -1.17 -1.17 -2.73", "Zr 3.48 -1.14 -0.41", "Zr -1.14 3.48 -0.41", "Zr 1.11 -3.51 -0.41", "Zr -3.51 1.11 -0.41", "N 3.52 1.12 -0.41", "N 1.12 3.52 -0.41", "N -1.15 -3.55 -0.42", "N -3.55 -1.15 -0.42", "Zr 1.12 3.39 1.83", "Zr 3.39 1.12 1.83", "Zr -1.15 -3.42 1.83", "Zr -3.42 -1.15 1.83", "N 3.47 -1.18 1.89", "N -1.18 3.47 1.89", "N -3.49 1.15 1.89", "N 1.15 -3.49 1.89", "Zr 1.12 3.38 -2.64", "Zr 3.38 1.12 -2.64", "Zr 1.13 1.13 4.15", "Zr -1.15 -1.15 4.15", "Zr -3.41 -1.15 -2.65", "Zr -1.15 -3.41 -2.65"]}, "warnings_in_any_run_including_those_set_aside": {"cutoff_below_recommended": "The cutoff of 420 eV is below the recommended 500 eV.", "neb_end_point": "The last end point has a residual force of 0.103 eV/Å, so the barrier from this end point is underestimated.", "neb_electronic_states": "The barrier may be based on energies from two different electronic states."}, "run_times": ["a stretch of the search, which is many r²SCAN relaxations and elastic bands, in our DFT code, 3 runs (127 atoms): 1,267 to 6,279 s each on 16 vCPUs (AMD EPYC).", "r²SCAN single point, at the higher cutoff and on the finer mesh, in our DFT code, 4 runs (127 atoms): 404 to 446 s each on 16 vCPUs (AMD EPYC)."]}